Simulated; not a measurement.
{"formula": "LaMg2N2", "space_group": "P-3m1", "property": "electric field gradients and quadrupole couplings", "method": {"name": "r²SCAN", "program": "dft", "known_error": "In our tests on 74 crystals, 83 quadrupole couplings of various elements lay typically 10% from the measured ones, and within 25% four times in five, though small ones can be far off."}, "notes": ["The gradients are for atoms at rest. Vzz is the tensor's principal value of largest size. A coupling is the size of eQVzz/h, for the isotope's tabulated quadrupole moment Q (Stone, IAEA, INDC(NDS)-0833, 2021)."], "caution": "Some of these results are doubtful; see the notes after them.", "structure": {"cell": {"a": 3.561, "c": 6.49}, "sites": [["La", "1a", 0, 0, 0], ["Mg", "2d", "1/3", "2/3", 0.3687], ["N", "2d", "1/3", "2/3", 0.7134]], "relaxed_in": "r²SCAN", "starting_structure": "a calculated one from the Open Quantum Materials Database"}, "values": {"sites": {"La": {"Vzz_1e21_V_per_m2": -15.3, "asymmetry": 0.0, "isotope": "139La", "quadrupole_coupling_size_MHz": 76.3, "highest_NQR_line_MHz": 16.3}, "Mg": {"Vzz_1e21_V_per_m2": 1.04, "asymmetry": 0.0, "isotope": "25Mg", "quadrupole_coupling_size_MHz": 4.99, "highest_NQR_line_MHz": 1.5}, "N": {"Vzz_1e21_V_per_m2": 0.31, "asymmetry": 0.0, "Vzz_axis": "along c (towards a neighbouring Mg)", "isotope": "14N", "quadrupole_coupling_size_MHz": 0.155, "highest_NQR_line_MHz": 0.116}}}, "ground_state": {"method": "r²SCAN", "program": "dft", "energy_above_hull_meV_per_atom": 149, "magnetic_order": "none"}, "notes_on_the_results": {"notes": ["By Löwdin's projections, N's p orbital along the axis of Vzz holds 1.55 electrons, and the two across it 1.58 each on average. These counts move charge from anions to cations, so they compare only between sites with like neighbours, and to about 0.03 electron. In our tests an imbalance of under 0.2 electron followed the gradient poorly.", "At La and Mg, a coarser mesh of k-points may change the gradient by up to a quarter, or by 0.04 × 10²¹ V/m² where it is small."]}, "run_times": {"this_property": ["r²SCAN single point with electric field gradients (5 atoms, 6,591 k-points): 9 s on 16 vCPUs (Intel Xeon).", "r²SCAN single point with electric field gradients (5 atoms, 3,087 k-points): 7 s on 4 vCPUs (AMD EPYC).", "r²SCAN single point (5 atoms, 1,536 k-points): 27 s on 4 vCPUs (Intel Xeon).", "Together these used 4.7 vCPU-minutes."]}}